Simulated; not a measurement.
{"formula": "Na2ZnB6O11", "space_group": "C2/c", "property": "surface energy and band edges", "of": {"face": "(1 1 0)", "termination": "O, with Na at 0.25 Å, O at 0.64 Å, B at 0.95 Å, BO at 1.15 Å and NaBO2 at 1.35 Å beneath it as cut"}, "method": {"name": "r²SCAN on a slab, with HSE06 for the band edges that are marked so", "program": "dft", "known_error": "In our tests on ten faces, ionisation energies were on average 0.4 eV off in HSE06 and 0.8 in r²SCAN, and up to 1.1 and 1.7 too low (MgO), and seven faces' affinities 0.3 and 0.4 eV off on average, and up to 0.9 and 1.2; the surface energy is untested."}, "notes": ["The band edges are the crystal's own, and leave out the face's states in the gap.", "The cut parts a slightly buckled plane of atoms, and a face that ends in the whole plane can have very different values.", "The cut breaks 14.1 Na–O (2.45 to 2.89 Å) and 2.8 B–O (1.46 Å) bonds per nm², for the two new faces together.", "The slab is bare and stoichiometric. A learned potential (PET-OMat) chose its cut and starting positions, from which r²SCAN relaxed it, with its middle held. A reconstruction may have been missed.", "The remaining notes are on the crystal's structure and ground state.", "The gap in r²SCAN is typically 20 to 30% too narrow, by our tests."], "caution": "Some of these results are doubtful; see the notes after them.", "structure": {"cell": {"a": 10.679, "b": 7.397, "c": 11.443, "beta": 111.96}, "sites": [["Na", "8f", 0.1441, 0.0874, 0.0352], ["Zn", "4e", 0, 0.3663, 0.25], ["B", "8f", 0.0931, 0.2981, 0.5118], ["B", "8f", 0.1188, 0.2937, 0.7361], ["B", "8f", 0.2356, 0.476, 0.1517], ["O", "4e", 0, 0.6274, 0.25], ["O", "8f", 0.022, 0.2351, 0.3962], ["O", "8f", 0.084, 0.2078, 0.6131], ["O", "8f", 0.1772, 0.4493, 0.5315], ["O", "8f", 0.1863, 0.1711, 0.8413], ["O", "8f", 0.2095, 0.453, 0.7496]], "relaxed_in": "r²SCAN", "starting_structure": "a calculated one from the Materials Project", "slab": {"atoms": 120, "thickness_A": 17.8, "surface_cell": {"a": 6.5, "b": 11.29, "gamma": 105.3}}}, "values": {"surface_energy_J_per_m2": 0.65, "ionisation_energy_eV": 6.35, "electron_affinity_eV": 0.95, "ionisation_energy_hse06_eV": 7.26, "electron_affinity_hse06_eV": 0.56, "gap_at_face_eV": 4.66, "filled_surface_states_above_valence_top_eV": 0.61, "empty_surface_states_below_conduction_bottom_eV": 0.14, "tensile_surface_stress_averaged_over_directions_N_per_m": -0.4, "outer_atoms_move_out_from_slab_middle_A": {"O": -0.06}}, "ground_state": {"method": "r²SCAN", "program": "dft", "energy_above_hull_meV_per_atom": 8, "magnetic_order": "none"}, "notes_on_the_results": {"notes": ["Relaxing moves Na atoms by up to 1.5 Å, so the values are of a face that has rearranged, and may no longer end as it was cut.", "The lowest of the face's empty states lies only 1.09 eV under the vacuum level, and so may reach well outside the face.", "Another cut of this face, which the learned potential puts about as low or lower, wasn't calculated to the end or failed a check.", "The remaining notes are on the crystal's structure and ground state.", "The crystal's relaxation began in space group Cc with 40 atoms in the primitive cell, and ended within 0.03 Å of the higher symmetry of space group C2/c."]}, "run_times": {"this_property": ["The learned potential PET-OMat, first guess at the structure, which DFT may not use (40 atoms): 22 s on 4 vCPUs (AMD EPYC).", "The learned potential PET-OMat, screening and relaxations of candidate slabs, 4 runs: from 4.9 min (at most 128 atoms, 1 face) to 22 min (at most 128 atoms, 12 faces) on 16 vCPUs (AMD EPYC), summing to 44 min.", "r²SCAN relaxation in a fixed cell, 7 runs (6 k-points, cell with vacuum): from 27 s (80 atoms, 7 steps) to 3.3 min (200 atoms, 8 steps) on 16 vCPUs, summing to 12 min.", "r²SCAN single point, 11 runs: from 14 s (40 atoms, 40 k-points) to 87 s (80 atoms, 8 k-points, cell with vacuum) on 16 vCPUs, summing to 6.5 min.", "r²SCAN single point, 2 runs (40 atoms, 30 k-points): 32 to 55 s each on 4 vCPUs (Intel Xeon).", "r²SCAN single point with band energies, 3 runs (bands at 17 k-points, cell with vacuum): from 2.5 min (120 atoms, 6 k-points) to 6.3 min (200 atoms, 6 k-points) on 16 vCPUs (Intel Xeon), summing to 12 min.", "r²SCAN single point with band energies, 2 runs (40 atoms, bands at 1 k-point): 18 s (15 k-points) and 26 s (24 k-points) on 4 vCPUs (Intel Xeon).", "HSE06 single point with band energies (40 atoms, 15 k-points, bands at 2 k-points): 27 s on 16 vCPUs (AMD EPYC).", "HSE06 single point, 3 runs (4 k-points, cell with vacuum): from 70 s (80 atoms) to 2.1 min (120 atoms) on 16 vCPUs, summing to 5.3 min.", "Together these used 21 vCPU-hours.", "These runs were for 4 cuts of its faces together."]}}